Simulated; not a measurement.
{"material": "AlN with Gd on 16.7% of the cation sites, as a (0001) film at +3% biaxial strain", "wanted": "its permittivity, stiffness and piezoelectric constants", "series": ["AlN with 8 X on cation sites, in a cell of 48 formula units, as a film at +3% strain: the element X changes", "AlN with n Gd on cation sites, in a cell of 48 formula units, as a film at +3% strain: the number n changes", "AlN with 8 Gd on cation sites, in a cell of 48 formula units, as a film: the strain changes"], "method": "Plane-wave PAW DFT in our DFT code, at 0 K, in a neutral periodic cell of 48 formula units, Al40Gd8N48, with a smooth cutoff centred at 570 eV (510 in HSE06). Structures were searched with the learned potential PET-MAD, and relaxed on the forces of r²SCAN+rVV10. The cations are in one fixed quasi-random arrangement. The film is a bulk cell with no surfaces, whose plane is held at this strain from the same composition's stress-free wurtzite phase (positive is tensile). Its height is free. The 4f shell of Gd is held in the core. Values in r²SCAN, PBEsol and LDA are each relaxed again in that functional, on its own lattice. Gaps are between the last filled and the first empty level on four k-points that include Γ, after a search for lower electronic states, and HSE06's are on the r²SCAN+rVV10 structures. Optical permittivities and Born charges are by perturbation theory, on k-points that our DFT code refines. The ions' harmonic response, the stiffness and the Berry phases are by finite differences on the k-point (¼, ¼, ¼).", "definitions": "Permittivities are relative and at fixed strain, stiffnesses are at fixed field, and piezoelectric constants are the proper ones. All are those of one domain, with no part from moving walls, hopping defects or a change of phase. Axis 3 is c, from a cation to the anion that it bonds along c, and the tensors are averaged about it. d33f = e33/C33 and e31f = e31 − e33·C13/C33 are a clamped film's, kt² = e33²/(e33² + ε₀·ε33·C33), and the sound speed is the longitudinal one at open circuit. Stiffnesses are the slopes of the stress in the strained state, and C13 is that of σ3. The effective polar frequency is that at which one vibration with all the Born charges' strength would give the ions' part of the permittivity. The shifts are means along axis 3, for a field or a strain along it, and linearity is tested only there. Coordinations are Hoppe's effective ones.", "known_errors": ["Mean errors of r²SCAN+rVV10 against measurements at room temperature, with marks that were set beforehand: undoped wurtzites' stiffness, 5% on 15 values (mark 10%); undoped wurtzites' piezoelectric constants, 17% on 6 values (mark 20%); undoped wurtzites' static permittivity, 8% on 5 values (mark 15%); AlScN's stiffness, 5% on 14 values (mark 10%) and 8% on 6 changes with doping (mark 50%); AlScN's piezoelectric constants e, 10% on 11 values (mark 20%) and 22% on 2 changes with doping (mark 50%); AlScN's piezoelectric constants d, 13% on 7 values (mark 30%); d33 in wurtzite alloys other than AlScN, 57% on 4 values (mark 30%), which misses; their gain in d33, 37% on 6 changes with doping (mark 50%); AlN alloys' coupling, 36% on 7 values (mark 30%) and 65% on 2 changes with doping (mark 50%), which misses; AlN alloys' sound speed, 6% on 5 values (mark 7%) and 20% on 3 changes with doping (mark 50%); AlN alloys' static permittivity, 19% on 8 values (mark 20%); wurtzites' optical permittivity, 12% on 11 values (mark 10%) and 37% on 5 changes with doping (mark 50%), which misses.", "For AlN and its alloys alone, the sizes were off by these amounts: static permittivity −35 to +15% (9 values); constants e −13 to +24% (14 values); constants d −22 to +28% (9 values); coupling −4 to +94% (7 values); stiffness −16 to +14% (19 values); optical permittivity −6 to −3% (3 values).", "Most alloys' measured values are films' or resonators', and laboratories differ by up to about half, so that error may not all be the method's. Strained films, GaN's piezoelectric constants and hosts other than AlN, GaN and ZnO weren't checked against measurements.", "Against denser k-meshes, in three alloys, the semilocal permittivities, stiffnesses and e33 moved by 0.2% at most, and the shears' e by under 2%.", "In 8 polar cells VASP, along our DFT code's patterns of shifts, differed on average by 12.6% in the ions' part of ε33, 1.2% in e33 and 0.3% in C33.", "In 12 nitride alloys, the standard deviation between two or three quasi-random arrangements was 0 to 8% in e33, 1 to 12% in d33f and 0 to 5% in ε33."], "phases": {"wurtzite": {"static_permittivity_33": {"r²SCAN+rVV10": 12.22, "r²SCAN": 12.25, "PBEsol": 13.24, "LDA": 12.92}, "static_permittivity_11": {"r²SCAN+rVV10": 9.99, "r²SCAN": 10.04, "PBEsol": 10.5, "LDA": 10.26}, "optical_permittivity_33": {"r²SCAN+rVV10": 5.0, "r²SCAN": 4.97, "PBEsol": 5.49, "LDA": 5.39}, "optical_permittivity_11": {"r²SCAN+rVV10": 4.9, "r²SCAN": 4.88, "PBEsol": 5.34, "LDA": 5.26}, "e33_C_per_m2": {"r²SCAN+rVV10": 2.15, "r²SCAN": 2.09, "PBEsol": 2.35, "LDA": 2.42}, "e31_C_per_m2": {"r²SCAN+rVV10": -0.53, "r²SCAN": -0.49, "PBEsol": -0.58, "LDA": -0.62}, "e15_C_per_m2": {"r²SCAN+rVV10": -0.19, "r²SCAN": -0.17, "PBEsol": -0.2, "LDA": -0.23}, "d33f_pm_per_V": {"r²SCAN+rVV10": 8.51, "r²SCAN": 8.29, "PBEsol": 10.42, "LDA": 10.21}, "e31f_C_per_m2": {"r²SCAN+rVV10": -1.43, "r²SCAN": -1.36, "PBEsol": -1.69, "LDA": -1.77}, "thickness_coupling_kt2_percent": {"r²SCAN+rVV10": 14.5, "r²SCAN": 13.8, "PBEsol": 17.3, "LDA": 17.8}, "C33_GPa": {"r²SCAN+rVV10": 253, "r²SCAN": 252, "PBEsol": 226, "LDA": 237}, "C11_GPa": {"r²SCAN+rVV10": 276, "r²SCAN": 274, "PBEsol": 261, "LDA": 274}, "C12_GPa": {"r²SCAN+rVV10": 105, "r²SCAN": 102, "PBEsol": 104, "LDA": 110}, "C13_GPa": {"r²SCAN+rVV10": 106, "r²SCAN": 104, "PBEsol": 107, "LDA": 113}, "C44_GPa": {"r²SCAN+rVV10": 105, "r²SCAN": 105, "PBEsol": 98, "LDA": 102}, "sound_speed_along_c_km_per_s": {"r²SCAN+rVV10": 8.23, "r²SCAN": 8.21, "PBEsol": 7.91, "LDA": 8.03}, "gap_eV": {"r²SCAN+rVV10": 3.47, "r²SCAN": 3.49, "PBEsol": 2.86, "LDA": 3.02, "HSE06": 4.19}, "lattice_constants_A": {"r²SCAN+rVV10": [3.324, 4.987], "r²SCAN": [3.329, 4.997], "PBEsol": [3.331, 4.972], "LDA": [3.304, 4.93]}, "what_explains_them_in_r²SCAN+rVV10": {"c_over_a": 1.5, "mean_u": 0.3959, "least_and_most_buckling_of_a_column_A": [0.11, 0.64], "volume_per_cation_site_A3": 23.86, "density_g_per_cm3": 4.363, "by_element": {"Al": {"coordination": 3.9, "bond_A": 1.934, "bader_charge_e": 2.48, "born_charge_11_33_e": [2.6, 2.75], "shift_against_N_pm_per_MV_per_cm": 0.29, "shift_against_N_pm_per_percent_of_strain": 1.13}, "Gd": {"coordination": 4.2, "bond_A": 2.274, "bader_charge_e": 1.89, "born_charge_11_33_e": [3.15, 3.54], "shift_against_N_pm_per_MV_per_cm": 0.47, "shift_against_N_pm_per_percent_of_strain": 2.02}, "N": {"coordination": 3.6, "bond_A": 1.951, "bader_charge_e": -2.38, "born_charge_11_33_e": [-2.7, -2.88]}}, "mean_stress_in_the_plane_GPa": 9.8, "effective_polar_frequency_11_33_per_cm": [548, 490], "ions'_part_of_the_permittivity_33": {"linear": 7.22, "between fields of ±1 MV/cm": 7.21}, "with_the_ions_clamped": {"e33_C_per_m2": -0.37, "C33_GPa": 374}, "ions'_part_of_e33_C_per_m2": {"linear": 2.52, "between strains of ±0.5%": 2.52}}}}, "changes": {"from": "AlN with Gd on 16.7% of the cation sites, as a (0001) film at 0% biaxial strain", "the wurtzite phase's static permittivity along c": {"r²SCAN+rVV10": 0.81, "r²SCAN": 0.78, "PBEsol": 1.08, "LDA": 1.04, "methods_agree_on_the_sign": "yes"}, "the wurtzite phase's e33, in C/m²": {"r²SCAN+rVV10": 0.57, "r²SCAN": 0.55, "PBEsol": 0.64, "LDA": 0.65, "methods_agree_on_the_sign": "yes"}, "the wurtzite phase's d33 with its plane clamped, in pm/V": {"r²SCAN+rVV10": 3.27, "r²SCAN": 3.19, "PBEsol": 4.24, "LDA": 4.1, "methods_agree_on_the_sign": "yes"}, "the wurtzite phase's thickness coupling kt², in %": {"r²SCAN+rVV10": 6.9, "r²SCAN": 6.6, "PBEsol": 8.4, "LDA": 8.5, "methods_agree_on_the_sign": "yes"}, "the wurtzite phase's C33, in GPa": {"r²SCAN+rVV10": -49, "r²SCAN": -49, "PBEsol": -50, "LDA": -53, "methods_agree_on_the_sign": "yes"}}, "r²SCAN+rVV10_structure_of_the_wurtzite_phase": {"cell_A": [[9.973, 0.0, 0.0], [0.0, 11.516, 0.0], [0.0, 0.0, 9.973]], "fractional_positions": {"Al": "0.0032 0.0006 0.0006; 0.1611 0.2465 0.9984; 0.9962 0.1605 0.2487; 0.1597 0.4070 0.2450; 0.9918 0.0006 0.5021; 0.1536 0.2511 0.4989; 0.9970 0.1658 0.7498; 0.1593 0.4081 0.7554; 0.0113 0.5061 0.9957; 0.1562 0.7568 0.0032; 0.0052 0.6759 0.2513; 0.1526 0.9238 0.2476; 0.9933 0.4986 0.5093; 0.1502 0.7602 0.5049; 0.9947 0.6696 0.7510; 0.1555 0.9229 0.7565; 0.3267 0.9992 0.0036; 0.4996 0.2511 0.0073; 0.3276 0.1757 0.2444; 0.5073 0.3987 0.2505; 0.5058 0.2421 0.4938; 0.3284 0.1575 0.7551; 0.3299 0.4875 0.0140; 0.4957 0.7554 0.9975; 0.5079 0.9262 0.2557; 0.5139 0.7566 0.5136; 0.4981 0.9196 0.7512; 0.8333 0.2499 0.9928; 0.6719 0.1584 0.2573; 0.6768 0.9969 0.5047; 0.8338 0.2498 0.5081; 0.6676 0.1642 0.7428; 0.8417 0.4202 0.7557; 0.6632 0.4981 0.9977; 0.8491 0.7524 0.9983; 0.8414 0.9201 0.2569; 0.6799 0.5010 0.5136; 0.8355 0.7494 0.5087; 0.6792 0.6740 0.7565; 0.8441 0.9141 0.7474", "Gd": "0.3297 0.0044 0.4856; 0.5059 0.4009 0.7426; 0.3266 0.6732 0.2372; 0.3268 0.4902 0.4759; 0.3259 0.6723 0.7437; 0.6704 0.0018 0.9879; 0.8451 0.4119 0.2410; 0.6702 0.6734 0.2405", "N": "0.9969 0.0045 0.1921; 0.1553 0.2456 0.1889; 0.9937 0.1632 0.4442; 0.1270 0.4036 0.4332; 0.9978 0.0060 0.6934; 0.1616 0.2445 0.6952; 0.9976 0.1646 0.9410; 0.1658 0.4104 0.9479; 0.0315 0.5205 0.1832; 0.1452 0.7708 0.1894; 0.9969 0.6634 0.4465; 0.1364 0.9125 0.4360; 0.0035 0.5012 0.7025; 0.1350 0.7682 0.6936; 0.0044 0.6664 0.9404; 0.1643 0.9202 0.9493; 0.3297 0.0063 0.2071; 0.5055 0.2371 0.1978; 0.3271 0.1999 0.4325; 0.5330 0.4033 0.4518; 0.3243 0.9947 0.7114; 0.4947 0.2118 0.6801; 0.3317 0.1668 0.9500; 0.4939 0.4146 0.9655; 0.3346 0.4670 0.2117; 0.4988 0.7810 0.1813; 0.3322 0.6951 0.4774; 0.5262 0.9106 0.4461; 0.3119 0.4836 0.6970; 0.5264 0.7623 0.7023; 0.3278 0.6601 0.9814; 0.4753 0.9105 0.9384; 0.6734 0.9988 0.2142; 0.8314 0.2237 0.1833; 0.6737 0.1617 0.4499; 0.8341 0.4154 0.4687; 0.6743 0.9983 0.7061; 0.8333 0.2518 0.6993; 0.6626 0.1942 0.9304; 0.8408 0.4194 0.9546; 0.6489 0.4868 0.1842; 0.8586 0.7653 0.1881; 0.6709 0.6643 0.4676; 0.8353 0.9133 0.4514; 0.6909 0.5131 0.7062; 0.8376 0.7522 0.6987; 0.6706 0.6706 0.9553; 0.8610 0.9067 0.9354"}}, "run_times": ["one phase's search with PET-MAD, and its r²SCAN+rVV10 relaxations in our DFT code (96 atoms): 171 s on 4 vCPUs (AMD EPYC).", "one phase's search with PET-MAD, and its r²SCAN+rVV10 relaxations in our DFT code (96 atoms): 135 s on 8 vCPUs (AMD EPYC).", "one phase's r²SCAN+rVV10 relaxations in our DFT code as a clamped film, with starts and steps from PET-MAD (96 atoms): 152 s on 8 vCPUs (AMD EPYC).", "r²SCAN+rVV10 relaxations and responses to fields and strains, for 1 phase, in our DFT code (96 atoms): 447 s on 16 vCPUs (AMD EPYC).", "the phases relaxed again in r²SCAN, in our DFT code, with steps from PET-MAD (96 atoms): 59 s on 8 vCPUs (AMD EPYC).", "r²SCAN relaxations and responses to fields and strains, for 1 phase, in our DFT code (96 atoms): 410 s on 16 vCPUs (AMD EPYC).", "the phases relaxed again in PBEsol, in our DFT code, with steps from PET-MAD (96 atoms): 85 s on 8 vCPUs (AMD EPYC).", "PBEsol relaxations and responses to fields and strains, for 1 phase, in our DFT code (96 atoms): 288 s on 16 vCPUs (AMD EPYC).", "the phases relaxed again in LDA, in our DFT code, with steps from PET-MAD (96 atoms): 51 s on 8 vCPUs (AMD EPYC).", "LDA relaxations and responses to fields and strains, for 1 phase, in our DFT code (96 atoms): 253 s on 16 vCPUs (AMD EPYC).", "HSE06 single points in our DFT code, with a search for lower electronic states (96 atoms): 11 s on one H200."]}